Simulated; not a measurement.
{"formula": "ScHf6N8", "space_group": "Fm-3m", "property": "plasma frequency and Fermi velocity", "method": {"name": "r²SCAN", "program": "The DFT code and BoltzTraP2 26.3.1", "known_error": "In our tests on 28 metals, its plasma frequencies missed the measured ones by 13% in the median and were mostly too high, most of all in the magnets Fe and FeSn, at 1.7 and 2.6 times the measured."}, "notes": ["BoltzTraP2 interpolated the bands from 680 irreducible k-points. The sums over the Fermi surface are at 300 K, without spin–orbit coupling. The plasma frequency is Drude's, unscreened. All electrons are taken to have one mean free path λ, which isn't calculated. Correlations that make electrons heavier are left out."], "structure": {"cell": {"a": 8.97}, "sites": [["Sc", "4a", 0, 0, 0], ["Hf", "24d", 0, 0.25, 0.25], ["N", "8c", 0.25, 0.25, 0.25], ["N", "24e", 0.2425, 0, 0]], "relaxed_in": "r²SCAN", "starting_structure": "a calculated one from the Alexandria database"}, "values": {"plasma_frequency_eV": 5.43, "rms_fermi_velocity_1e5_m_per_s": 10.1, "resistivity_times_mean_free_path_1e-16_ohm_m2": 17.6}, "ground_state": {"method": "r²SCAN", "program": "dft", "energy_above_hull_meV_per_atom": 28, "magnetic_order": "none"}, "notes_on_the_results": {"notes": ["On their own k-mesh, these sums have 0.13 states per eV and atom at the Fermi level."]}, "run_times": {"this_property": ["r²SCAN single point with band energies, 2 runs (15 atoms, 6×6×6 k-mesh): 17 s (bands at 22 k-points) and 22 s (bands at 56 k-points) on 4 vCPUs (AMD EPYC).", "r²SCAN single point with band energies, 7 runs (15 atoms, 6×6×6 k-mesh): from 11 s (bands at 120 k-points) to 29 s (bands at 680 k-points) on 16 vCPUs (AMD EPYC), summing to 2.5 min.", "BoltzTraP2, band interpolation and Boltzmann transport, 5 runs (15 atoms, 3 bands): from 9 s (22 irreducible k-points) to 14 s (680 irreducible k-points) on 4 vCPUs (Intel Xeon), summing to 52 s.", "Together these used 46 vCPU-minutes."]}}